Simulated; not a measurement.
{"formula": "CaZnGa", "space_group": "P6_3/mmc", "property": "orbital make-up of the electronic states", "method": {"name": "r²SCAN, with Löwdin's projections of the states", "program": "our DFT code", "known_error": "In our tests on 61 crystals, our DFT code and VASP agreed within 0.05 eV on a centre and 1 point on a share nine times in ten, but another choice of orbitals often changes a share by 10 to 60% of itself, and typically moves a centre by 0.1 eV, or by 0.3 for an early metal's d and 0.7 for a metal's p."}, "notes": ["Our DFT code projects the states on free atoms' orbitals, made orthogonal by Löwdin's method, and our own script averages over energy, so counts and shares are approximate.", "A shell's centre is the mean energy of the middle 80% of its filled states, over all its element's atoms, and its marks are the means around their 10% and 90% points. Its count includes its share of the bonds, so a formally empty shell has one too.", "In our tests against measurement (in arXiv:1505.05245 and arXiv:2007.11150), r²SCAN put the d states of Zn and Cd 1.6 to 3.2 eV too high.", "Energies are from the Fermi level, and states are counted down to −17 eV. A shell may have gaps between its marks, so its centre is a mean and needn't be a level. Weight in a distant band can pull a mark far out, and the centre too.", "Densities of states are of both spins, and are converged to about 5%, except beside narrow peaks and in dips. Those at the Fermi level are averaged over about 0.1 eV, so beside a steep edge they take in its tail.", "The rest of the states lies in shells that aren't named, such as most elements' outer s, or in no orbital, as between the atoms. Most metals' empty p shells aren't projected on, so their neighbours' counts and shares take in part of that weight.", "The empty d shell of Ca is projected on for the shares, and not for the counts.", "The d shell of Ca is wide enough to take in part of the neighbours' states, so its weight at the Fermi level can be too high."], "caution": "The crystal's structure or ground state is in some doubt; see the notes after the results.", "values": {"filled_shells": {"Zn 3d": {"electrons_per_atom": 10.0, "centre_eV": -7.43, "lower_mark_eV": -7.7, "upper_mark_eV": -7.2}, "Ga 4s": {"electrons_per_atom": 1.6, "centre_eV": -6.25, "lower_mark_eV": -8.1, "upper_mark_eV": -2.7}, "Ga 4p": {"electrons_per_atom": 3.4, "centre_eV": -1.93, "lower_mark_eV": -5.1, "upper_mark_eV": -0.5}}, "states_at_the_fermi_level_per_eV_per_atom": 0.41, "mean_states_per_eV_per_atom_in_ranges_from_the_fermi_level": {"−1.5 to 0 eV": 0.49, "−0.3 to 0 eV": 0.31, "0 to 0.3 eV": 0.37, "0 to 1.5 eV": 0.39}, "shares_at_the_fermi_level_percent": {"Ga 4p": 43, "Ca 3d": 35, "Ga 4s": 2, "Zn 3d": 1, "the rest": 20}, "states_at_the_fermi_level_per_eV_per_atom_of_its_element": {"Ca 3d": 0.43, "Zn 3d": 0.01, "Ga 4s": 0.019, "Ga 4p": 0.52}}, "structure": {"cell": {"a": 4.464, "c": 14.681}, "sites": [["Ca", "2a", 0, 0, 0], ["Ca", "2b", 0, 0, 0.25], ["Zn", "4f", "1/3", "2/3", 0.1233], ["Ga", "4f", "1/3", "2/3", 0.6301]], "relaxed_in": "r²SCAN", "starting_structure": "a calculated one from the Open Quantum Materials Database"}, "ground_state": {"method": "r²SCAN", "program": "our DFT code", "energy_above_hull_meV_per_atom": 18, "magnetic_order": "none"}, "notes_on_the_results": {"notes": ["Within 1.5 eV of the Fermi level the density of states, per eV and atom and averaged over about 0.1 eV, is highest (0.68) at −1.00 eV. It stays above half of that from −1.83 to −0.48 eV, which reaches beyond those 1.5 eV. Within 1.5 eV of the Fermi level it is lowest (0.26) at −0.25 eV.", "The remaining notes are on the crystal's structure and ground state.", "The crystal lies 18 meV per atom above another structure of this formula, one from our own calculations in space group Imm2."]}, "run_times": {"this_property": ["Our DFT code, r²SCAN single point with density of states, 2 runs (12 atoms, 243 k-points, 1,445-point k-mesh for the density of states): 17 to 24 s each on 16 vCPUs (Intel Xeon).", "Of these, the runs added for the analysis of the shells (methods run: r²SCAN) used 6.4 vCPU-minutes.", "Of these, the runs added for the analysis of the Fermi level (methods run: r²SCAN) used 4.5 vCPU-minutes.", "A calculation may also rest on runs that weren't added for it."]}}